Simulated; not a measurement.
{"formula": "As2O5", "space_group": "P4_12_12", "property": "point defect", "of": {"defect": "O vacancy", "site": ["O", "8b", 0.1554, 0.264, 0.7692]}, "method": {"name": "r²SCAN supercell at one k-point, searched from several starting structures in PBEsol, corrected for its size, and set against HSE06's band edges", "program": "VASP 6.6.1, with our DFT code for the band edges and the permittivity, and pydefect 0.10.1 for the correction", "known_error": "Seven anion vacancies' levels were 0.6 eV from measured ones on average; formation energies were 0.5 eV off for Schottky and Frenkel pairs, nearly all in halides, and a like calculation of neutral oxygen vacancies was 0.8 eV off."}, "notes": ["The remaining notes are on the crystal's structure and ground state.", "A measured crystal that otherwise matches it is reported with a distortion to a lower symmetry, which the calculated one lacks.", "The gap in r²SCAN is typically 20 to 30% too narrow, by our tests."], "caution": "Some of these results are doubtful; see the notes after them.", "structure": {"cell": {"a": 8.609, "c": 4.634}, "sites": [["As", "4a", 0.0978, 0.0978, 0], ["As", "4a", 0.7159, 0.7159, 0], ["O", "4a", 0.4444, 0.4444, 0], ["O", "8b", 0.0244, 0.7552, 0.6742], ["O", "8b", 0.1554, 0.264, 0.7692]], "relaxed_in": "r²SCAN", "starting_structure": "a measured one from the Crystallography Open Database"}, "values": {"host_band_gap_eV": 3.69, "stable_charges": [2, 0], "further_charges_may_be_stable": true, "transition_levels": [{"charges": "+2/0", "above_valence_band_eV": 1.94, "below_conduction_band_eV": 1.74}], "formation_energy_with_fermi_level_at_valence_band_top_eV": {"+2": -3.08, "+1": -0.5, "0": 0.81}, "formation_energy_with_fermi_level_in_mid_gap_eV": 0.61, "growth_for_these_energies": {"chemical_potentials_from_elements_at_0_K_eV": {"O": -1.03}, "in_equilibrium_with": ["solid AsO₂ from the Materials Project"]}}, "ground_state": {"method": "r²SCAN", "program": "our DFT code", "energy_above_hull_meV_per_atom": 0, "magnetic_order": "none"}, "notes_on_the_results": {"notes": ["Charges from +2 to 0 were calculated, in a supercell of 84 atoms whose images lie 9.8 Å apart. There, at one mean-value k-point, away from Γ, VASP relaxed ten defect structures with PBEsol, and then, with r²SCAN, the best at each charge that the defect held. A relaxation stops, often at its first step in the second functional, once it is predicted to gain under 4 meV more in the first or 8 meV in the second, and that gain is counted. One that runs out of steps may have up to 50 meV left. The size correction (after Kumagai and Oba) uses a static permittivity of 8.1 to 10.7 by axis. Of three sites it is on the one that is lowest at a charge of +2, by 0.42 and 1.27 eV in PBEsol. Its other charges were started only there, and on another site its levels may differ.", "Aligned by the mean electrostatic potential, HSE06's valence-band top lies 0.91 eV below r²SCAN's, and its conduction-band bottom 0.38 eV above r²SCAN's, whose gap is 2.39 eV with the supercell's settings. Unless it is said below, a deep level stays put while those edges move, so its depth changes by that edge's shift.", "The level (+2/0) takes more than one electron at once (negative U), and there the charge +1 lies 0.63 eV higher.", "At a charge of +2, one As atom nearby moves 1.1 Å away from the site, and then has 4 O at 1.66 to 1.80 Å. At a charge of 0, its 2 nearest As (at first 1.68 to 1.85 Å away) move by up to 0.2 Å outwards and 0.2 Å inwards.", "By these energies the crystal can't form from O₂ at 1000 K and 1 bar (−1.10 eV for O), so the growth that needs the least of that gas is taken, whether or not it is the best.", "No run was made at a negative charge, since the search stops where PBEsol shows no level of the defect's own for more electrons, so such a state isn't ruled out.", "With the Fermi level less than 1.54 eV above the valence-band top its energy is below zero, so it would form until it had pushed the Fermi level back.", "Only the nearest neighbours are listed, so longer bonds may be left out. HSE06 often makes so wide a gap too narrow, by a few tenths of an eV or, in the widest, by over 2 eV, so levels may lie further from one edge or both than is given, and one just inside the true gap may be missed. The edges' error also passes into the formation energies of charged states, and of those with a shallow or localised carrier."]}, "run_times": {"this_property": ["Our DFT code, r²SCAN single point (28 atoms, 24 k-points): 13 s on 4 vCPUs (AMD EPYC).", "Our DFT code, HSE06 single point (28 atoms, 45 k-points): 75 s on 16 vCPUs (AMD EPYC).", "Our DFT code, r²SCAN single point with band energies (28 atoms, 64 k-points, bands at 4 k-points): 26 s on 4 vCPUs (AMD EPYC).", "Our DFT code, r²SCAN DFPT Γ-point phonons, permittivity and Born charges with their ground state (28 atoms, 54 k-points, further k-points of its own for the field's response): 1.9 min on 16 vCPUs (AMD EPYC).", "pydefect, finite-size charge corrections, 8 runs: 2 to 3 s each on 4 vCPUs, summing to 18 s.", "Its runs, timed or not, include those on the perfect crystal, and any on an element, but not those behind its hull of competing phases."]}}